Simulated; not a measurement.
{"formula": "PaSc2Co2", "space_group": "Immm", "property": "relaxed structure and formation energy", "method": {"name": "r²SCAN", "program": "dft", "known_error": "On compounds of Pa to Cm in our tests, with or without rVV10, it missed over 50 measured formation enthalpies by 0.07 to 0.08 eV per atom and 147 volumes by 2.2% on average. Its competing phases and elements may have used any of our builds. Put on one zero, their energies agreed within 0.13 meV per atom in nine of ten, but about one magnetic run in fifty ended in another state."}, "notes": ["A learned potential took the relaxation's first steps, and DFT finished it. No distortion of lower symmetry was looked for, except any that an order of spins or orbitals brings, so the crystal may be unstable against one.", "The values with spin–orbit coupling rest on a further run, with no atom moved. All the others leave it out. With Pa to Cm we haven't tested the coupling's effect on the formation energy against measurement, and it can differ much between functionals and between programs.", "The hull is built from a list of measured and predicted phases of these elements, in the same method. Most of those were relaxed by a learned potential and then loosely by DFT, which in a few left the potential's cell as it was.", "In our tests the cohesive energies of 22 transition metals missed by 0.4 eV per atom on average, and a compound carries its elements' errors in proportion.", "In our tests the cohesive energies of Th to Cm missed by up to 1 eV per atom.", "The states at the Fermi level are averaged over about 0.1 eV.", "Our list of phases has no other structure of this formula, so none was compared.", "Few compounds of Pa have been made, so a missing competing phase is likelier than usual.", "r²SCAN puts the magnetic metals Cr, Fe and Co too low in energy beside many of their compounds, so one that has been made can seem unstable, most of all where that element is among its competing phases. In our tests, the formation energies of CoSb, Co₂P, Zr₂Co, HfCo₂, FeGe, FeSi and Cr₃Si lay about 0.1 to 0.2 eV per atom above measured ones, but those of Pt's alloys with Cr or Fe (CrPt₃, FePt, FePt₃ and Fe₃Pt) lay about as far below.", "Protactinium has no stable isotope, so this crystal is radioactive.", "DFT can miss strong correlation in the 5f bands of protactinium, so the real states at the Fermi level may be quite different."], "structure": {"cell": {"a": 3.472, "b": 5.843, "c": 8.947}, "sites": [["Pa", "2a", 0, 0, 0], ["Sc", "4j", 0.5, 0, 0.3079], ["Co", "4h", 0, 0.2124, 0.5]], "relaxed_in": "r²SCAN", "before_relaxation": {"source": "a guess, made by putting other elements into another crystal's structure, and relaxing or resizing it with learned potentials", "space_group": "Immm", "cell": {"a": 3.536, "b": 5.781, "c": 8.947}, "sites": [["Pa", "2a", 0, 0, 0], ["Sc", "4j", 0.5, 0, 0.3038], ["Co", "4h", 0, 0.2078, 0.5]]}}, "values": {"formation_energy_eV_per_atom": -0.27, "energy_above_hull_meV_per_atom": 0, "cohesive_energy_eV_per_atom": 5.05, "band_gap_eV": 0.0, "states_at_fermi_level_per_eV_per_atom": 0.89, "unenhanced_sommerfeld_coefficient_mJ_per_K2_per_mol_of_atoms": 2.11, "density_g_per_cm3": 8.03, "volume_Å3_per_atom": 18.15, "magnetic_order": "none", "formation_energy_with_spin_orbit_eV_per_atom": -0.27, "band_gap_with_spin_orbit_eV": 0.0, "states_at_fermi_level_with_spin_orbit_per_eV_per_atom": 0.92, "dimensions_of_bonding": 3, "is_polar": false, "nearest_neighbours_Å": {"Pa–Co": 2.42, "Sc–Co": 2.74}, "neighbours": {"Pa": "4 Co at 2.42 Å and 8 Sc (4 at 3.26 and 4 at 3.39 Å)", "Sc": "6 Co (4 at 2.74 and 2 at 3.23 Å), 4 Pa (2 at 3.26 and 2 at 3.39 Å) and 7 Sc (1 at 3.44, 2 at 3.47 and 4 at 3.55 Å)", "Co": "2 Pa at 2.42 Å, 1 Co at 2.48 Å and 6 Sc (4 at 2.74 and 2 at 3.23 Å)"}, "shortest_distances_of_other_pairs_Å": {"Pa–Pa": 3.47}, "lowest_mixture_of_other_formulas": [{"formula": "PaSc5Co6", "space_group": "Immm", "share_of_atoms": 0.8, "formation_energy_eV_per_atom": -0.31, "structure_is_from": "Alexandria"}, {"formula": "Pa", "share_of_atoms": 0.133}, {"formula": "Sc", "share_of_atoms": 0.067}], "energy_above_that_mixture_meV_per_atom": -22}, "notes_on_the_results": {"notes": ["The formation energy is relative to tetragonal Pa, hcp Sc (ferromagnetic in r²SCAN, unlike the real metal; the moments lower that metal by about 40 meV per Sc atom) and ferromagnetic fcc Co (lower in r²SCAN than its usual form).", "The relaxed crystal is itself among the listed phases, one built by analogy with a form of Y₂PaCo₂.", "No lower state came from starting with parallel or opposed spins."]}, "run_times": {"relaxation_and_ground_state": ["The learned potential PET-OMat, first guess at the structure, which DFT may not use (5 atoms): 7 s on 4 vCPUs (Intel Xeon).", "r²SCAN single point, 10 runs: from 7 s (5 atoms, 540 k-points, light settings) to 50 s (10 atoms, 270 k-points, spin-polarised, light settings) on 4 vCPUs (Intel Xeon), summing to 4.2 min.", "r²SCAN single point, 2 runs (10 atoms, 288 k-points, spin-polarised, light settings): 22 to 37 s each on 16 vCPUs (Intel Xeon).", "r²SCAN relaxation (5 atoms, 576 k-points, 5 steps): 18 s on 4 vCPUs (Intel Xeon).", "r²SCAN single point with band energies (5 atoms, 576 k-points, bands at 372 k-points): 33 s on 4 vCPUs (Intel Xeon).", "r²SCAN single point with density of states (5 atoms, 324 k-points, 2,592-point k-mesh for the density of states): 19 s on 4 vCPUs (Intel Xeon).", "r²SCAN+SOC single point with density of states (5 atoms, 324 k-points, 2,592-point k-mesh for the density of states): 35 s on 16 vCPUs (Intel Xeon).", "Together these used 47 vCPU-minutes."]}}